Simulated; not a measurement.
{"pair": "Nb–Nb", "atomic_numbers": [41, 41], "series": ["Short-range repulsion between Nb and another atom", "Short-range repulsion between two atoms of one element"], "about": "The energy of two neutral atoms as they're pushed together, over that of the separate atoms in the same method. It sets how an ion scatters and slows in plasma etching, sputtering and implantation. Each value is that of the lowest electronic state found with the nuclei at rest. A real collision can be too fast to stay in that state, and can eject electrons, and in a solid the neighbours change the last few eV.", "method": "All-electron calculations in PySCF, spin-unrestricted, with scalar relativity (spin-free X2C), Gaussian nuclei, density fitting and no spin–orbit coupling. The basis is Dyall's uncontracted all-electron triple-zeta one, to which we added even-tempered diffuse functions, and d and f functions in its gaps. It has no counterpoise correction. Of the functionals, r²SCAN is the main one, and only ωB97M-V has a term for dispersion.", "search": "At each distance r²SCAN searched the spins and the numbers of filled σ, π, δ and φ orbitals, in the like double-zeta basis, with real orbitals and the symmetry C2v. It moved one electron at a time, tried the neighbouring distances' configurations and orbitals, and tried opposite spins on the two atoms. The other methods ranked up to twelve of its configurations within 2 eV of its lowest, in that basis. Its own lowest few and each of theirs were then run in the triple-zeta basis, where each method gives its lowest. They all start from r²SCAN's orbitals, so they can miss a state that it puts higher or lacks, as where Hartree–Fock would part the two spins further, or slide into another of the same symmetry. No solution's stability was tested, so one may be a saddle point, and too high. For each free atom, up to eight within 2 eV were run in every method. A d-block atom was also run from every high-spin filling of its s and d orbitals, and of their hybrids. Under about 100 eV, Hartree–Fock then made a like search of its own for the pair, and gives the lower of its two results. MP2 and CCSD(T) weren't run on that search's states.", "correlated_methods": "CCSD(T) is unrestricted MP2 in the triple-zeta basis, plus the difference between CCSD(T) and MP2 in the double-zeta one, without its highest empty orbitals. For the pair it's the lowest over the configurations that are lowest in r²SCAN, ωB97M-V or MP2. A run with an amplitude over 0.6 has broken down, and isn't counted, for the pair or for an atom. CCSD(T) also needs the same Hartree–Fock determinant in both bases. So under 100 eV it isn't given where a jump in the difference between their MP2 correlation energies suggests otherwise, as at about 0.2% of points. MP2 and CCSD(T) correlate the outer 26 of the 82 electrons, and are given only at distances where a gap still lies between those and the rest. In MP2 tests of four heavy pairs that freeze shallow shells, that raised the repulsion by up to 4% at 20 to 110 eV, and by up to 16% at a few eV.", "formulas": "ZBL, Kr–C and Molière aren't calculations of this pair. They're the general screened Coulomb formulas that simulators of sputtering and implantation use, with the last two on Firsov's screening length, as in SDTrimSP's manual (Mutzke et al., report IPP 2019-02).", "numerical_checks": "A sample of 89 pairs was searched again, about twice as widely. Atoms with open d shells are the hardest to search, and there is one such atom in 39 of those pairs, and two in 14. Of the sample's 1845 distances, the second search was over 0.05 eV lower at 5 (at worst by 0.08 eV, for Mg–La at 2.2 Å, or 4% of its energy of 2.11 eV), and the first at 4 (at worst by 0.12 eV, for Br–Zr at 2 Å, or 7.1% of its energy of -1.67 eV). At 24 test geometries of 12 pairs, a much finer grid, exact integrals on the same density, and dropping fewer nearly dependent functions each moved r²SCAN's repulsion by at most 0.004 eV, and at most 0.7%.", "lab_check": "This sort of pair hasn't been checked against measurements, which we have only for pairs of noble gases. Pairs of noble gases missed our check against 26 curves of 14 pairs, which were fitted to the scattering of fast beams between 1954 and 1974, and mostly come from one review (Leonas, Sov. Phys. Usp. 15, 266 (1973)). At the middles of those curves, from 0.4 to 78 eV, r²SCAN's closest approach is off by a mean 5.4% (the mark was 5%, the signed mean is +3.7% and the worst 13%), CCSD(T)'s by 5.4% and the ZBL formula's by 9.7%. In its changes between pairs, of a mean 0.61 Å, r²SCAN is off by 21% (the mark was a third), with the right sign in 219 of the 222 over 0.1 Å.", "doubts": ["Some of these results are doubtful; see the notes after them."], "free_atoms_in_r²SCAN": {"Nb": {"spin": 5, "highest_filled_level_eV": -3.62}}, "energies_eV": [{"distance_Å": 0.3, "r²SCAN": 10168.8, "LDA": 10141.6, "PBE0": 10162.0, "ωB97M-V": 10167.3, "Hartree–Fock": 10184.6, "ZBL": 10382.9, "Kr–C": 9950.2, "Molière": 10528.9}, {"distance_Å": 0.35, "r²SCAN": 6868.3, "LDA": 6846.7, "PBE0": 6863.3, "ωB97M-V": 6867.6, "Hartree–Fock": 6881.3, "ZBL": 6962.4, "Kr–C": 6670.4, "Molière": 7379.4}, {"distance_Å": 0.4, "r²SCAN": 4893.1, "LDA": 4874.9, "PBE0": 4890.4, "ωB97M-V": 4893.4, "Hartree–Fock": 4910.3, "ZBL": 4831.7, "Kr–C": 4616.5, "Molière": 5334.6}, {"distance_Å": 0.45, "r²SCAN": 3447.9, "LDA": 3433.7, "PBE0": 3444.8, "ωB97M-V": 3446.8, "Hartree–Fock": 3456.2, "ZBL": 3446.6, "Kr–C": 3278.3, "Molière": 3942.3}, {"distance_Å": 0.5, "r²SCAN": 2467.9, "LDA": 2455.9, "PBE0": 2465.5, "ωB97M-V": 2466.9, "Hartree–Fock": 2475.0, "MP2": 2468.3, "CCSD(T)": 2469.5, "ZBL": 2514.1, "Kr–C": 2378.3, "Molière": 2961.1}, {"distance_Å": 0.6, "r²SCAN": 1372.8, "LDA": 1363.6, "PBE0": 1371.6, "ωB97M-V": 1372.3, "Hartree–Fock": 1380.9, "MP2": 1372.1, "CCSD(T)": 1374.2, "ZBL": 1409.5, "Kr–C": 1317.6, "Molière": 1728.8}, {"distance_Å": 0.7, "r²SCAN": 822.2, "LDA": 814.6, "PBE0": 821.3, "ωB97M-V": 821.8, "Hartree–Fock": 830.8, "MP2": 821.7, "CCSD(T)": 823.8, "ZBL": 832.9, "Kr–C": 769.5, "Molière": 1041.8}, {"distance_Å": 0.8, "r²SCAN": 503.0, "LDA": 496.5, "PBE0": 502.2, "ωB97M-V": 502.6, "Hartree–Fock": 511.6, "MP2": 502.4, "CCSD(T)": 504.6, "ZBL": 511.7, "Kr–C": 467.2, "Molière": 641.6}, {"distance_Å": 0.9, "r²SCAN": 304.4, "LDA": 298.9, "PBE0": 303.7, "ωB97M-V": 304.0, "Hartree–Fock": 312.5, "MP2": 303.2, "CCSD(T)": 305.5, "ZBL": 324.1, "Kr–C": 291.9, "Molière": 401.6}, {"distance_Å": 1.0, "r²SCAN": 182.6, "LDA": 177.9, "PBE0": 182.0, "ωB97M-V": 182.1, "Hartree–Fock": 190.0, "MP2": 180.8, "CCSD(T)": 183.1, "ZBL": 210.5, "Kr–C": 186.3, "Molière": 254.6}, {"distance_Å": 1.1, "r²SCAN": 109.2, "LDA": 105.1, "PBE0": 108.7, "ωB97M-V": 108.7, "Hartree–Fock": 116.3, "MP2": 107.0, "CCSD(T)": 109.4, "ZBL": 139.8, "Kr–C": 120.9, "Molière": 163.0}, {"distance_Å": 1.2, "r²SCAN": 64.62, "LDA": 60.84, "PBE0": 64.14, "ωB97M-V": 64.11, "Hartree–Fock": 71.6, "MP2": 61.93, "CCSD(T)": 64.48, "ZBL": 94.63, "Kr–C": 79.44, "Molière": 105.2}, {"distance_Å": 1.3, "r²SCAN": 37.11, "LDA": 33.49, "PBE0": 36.66, "ωB97M-V": 36.61, "Hartree–Fock": 44.09, "MP2": 33.89, "CCSD(T)": 36.65, "ZBL": 65.2, "Kr–C": 52.7, "Molière": 68.42}, {"distance_Å": 1.4, "r²SCAN": 20.03, "LDA": 16.49, "PBE0": 19.61, "ωB97M-V": 19.54, "Hartree–Fock": 27.06, "MP2": 16.23, "CCSD(T)": 19.26, "ZBL": 45.66, "Kr–C": 35.24, "Molière": 44.75}, {"distance_Å": 1.5, "r²SCAN": 9.556, "LDA": 6.08, "PBE0": 9.196, "ωB97M-V": 9.108, "Hartree–Fock": 16.64, "MP2": 5.164, "CCSD(T)": 8.532, "ZBL": 32.45, "Kr–C": 23.71, "Molière": 29.42}, {"distance_Å": 1.6, "r²SCAN": 3.381, "LDA": -0.045, "PBE0": 3.103, "ωB97M-V": 3.004, "Hartree–Fock": 10.14, "MP2": -1.645, "CCSD(T)": 2.142, "ZBL": 23.37, "Kr–C": 16.04, "Molière": 19.42}, {"distance_Å": 1.8, "r²SCAN": -2.234, "LDA": -5.295, "PBE0": -2.212, "ωB97M-V": -2.015, "Hartree–Fock": 4.146, "MP2": -7.647, "CCSD(T)": -3.454, "ZBL": 12.56, "Kr–C": 7.434, "Molière": 8.565}, {"distance_Å": 2.0, "r²SCAN": -3.443, "LDA": -6.447, "PBE0": -3.283, "ωB97M-V": -3.075, "Hartree–Fock": 1.978, "MP2": -10.12, "CCSD(T)": -4.826, "ZBL": 7.024, "Kr–C": 3.491, "Molière": 3.824}], "closest_approach": {"about": "The turning point of a head-on collision with that energy in the centre-of-mass frame, by interpolating each method's energies.", "values": [{"energy_eV": 1, "distance_Å": {"r²SCAN": 1.658, "LDA": 1.577, "PBE0": 1.653, "ωB97M-V": 1.653, "MP2": 1.554, "CCSD(T)": 1.627, "ZBL": 2.746, "Kr–C": 2.337, "Molière": 2.338}, "formulas'_errors_in_%_of_r²SCAN's_distance": {"ZBL": 65.7, "Kr–C": 41.0, "Molière": 41.0}, "of_the_methods_but_Hartree–Fock": {"spread_in_%_of_r²SCAN's_distance": 6.3, "against_ZBL": "all stop the atoms closer together"}}, {"energy_eV": 3, "distance_Å": {"r²SCAN": 1.609, "LDA": 1.543, "PBE0": 1.602, "ωB97M-V": 1.6, "Hartree–Fock": 1.883, "MP2": 1.526, "CCSD(T)": 1.582, "ZBL": 2.313, "Kr–C": 2.041, "Molière": 2.061}, "formulas'_errors_in_%_of_r²SCAN's_distance": {"ZBL": 43.8, "Kr–C": 26.9, "Molière": 28.1}, "of_the_methods_but_Hartree–Fock": {"spread_in_%_of_r²SCAN's_distance": 5.1, "against_ZBL": "all stop the atoms closer together"}}, {"energy_eV": 10, "distance_Å": {"r²SCAN": 1.494, "LDA": 1.456, "PBE0": 1.49, "ωB97M-V": 1.489, "Hartree–Fock": 1.603, "MP2": 1.45, "CCSD(T)": 1.483, "ZBL": 1.877, "Kr–C": 1.722, "Molière": 1.762}, "formulas'_errors_in_%_of_r²SCAN's_distance": {"ZBL": 25.6, "Kr–C": 15.3, "Molière": 17.9}, "of_the_methods_but_Hartree–Fock": {"spread_in_%_of_r²SCAN's_distance": 3.0, "against_ZBL": "all stop the atoms closer together"}}, {"energy_eV": 30, "distance_Å": {"r²SCAN": 1.336, "LDA": 1.317, "PBE0": 1.334, "ωB97M-V": 1.333, "Hartree–Fock": 1.379, "MP2": 1.318, "CCSD(T)": 1.333, "ZBL": 1.524, "Kr–C": 1.44, "Molière": 1.495}, "formulas'_errors_in_%_of_r²SCAN's_distance": {"ZBL": 14.0, "Kr–C": 7.8, "Molière": 11.9}, "of_the_methods_but_Hartree–Fock": {"spread_in_%_of_r²SCAN's_distance": 1.4, "against_ZBL": "all stop the atoms closer together"}}, {"energy_eV": 100, "distance_Å": {"r²SCAN": 1.117, "LDA": 1.109, "PBE0": 1.116, "ωB97M-V": 1.116, "Hartree–Fock": 1.131, "MP2": 1.113, "CCSD(T)": 1.117, "ZBL": 1.186, "Kr–C": 1.145, "Molière": 1.212}, "formulas'_errors_in_%_of_r²SCAN's_distance": {"ZBL": 6.1, "Kr–C": 2.5, "Molière": 8.5}, "of_the_methods_but_Hartree–Fock": {"spread_in_%_of_r²SCAN's_distance": 0.7, "against_ZBL": "all stop the atoms closer together"}}, {"energy_eV": 300, "distance_Å": {"r²SCAN": 0.903, "LDA": 0.899, "PBE0": 0.902, "ωB97M-V": 0.903, "Hartree–Fock": 0.908, "MP2": 0.902, "CCSD(T)": 0.904, "ZBL": 0.917, "Kr–C": 0.894, "Molière": 0.964}, "formulas'_errors_in_%_of_r²SCAN's_distance": {"ZBL": 1.6, "Kr–C": -1.0, "Molière": 6.7}, "of_the_methods_but_Hartree–Fock": {"spread_in_%_of_r²SCAN's_distance": 0.5, "against_ZBL": "all stop the atoms closer together"}}, {"energy_eV": 1000, "distance_Å": {"r²SCAN": 0.661, "LDA": 0.659, "PBE0": 0.661, "ωB97M-V": 0.661, "Hartree–Fock": 0.663, "MP2": 0.661, "CCSD(T)": 0.661, "ZBL": 0.664, "Kr–C": 0.65, "Molière": 0.708}, "formulas'_errors_in_%_of_r²SCAN's_distance": {"ZBL": 0.5, "Kr–C": -1.6, "Molière": 7.2}, "of_the_methods_but_Hartree–Fock": {"spread_in_%_of_r²SCAN's_distance": 0.3, "against_ZBL": "all stop the atoms closer together"}}, {"energy_eV": 3000, "distance_Å": {"r²SCAN": 0.4704, "LDA": 0.4698, "PBE0": 0.4703, "ωB97M-V": 0.4704, "Hartree–Fock": 0.4708, "ZBL": 0.4716, "Kr–C": 0.4635, "Molière": 0.4977}, "formulas'_errors_in_%_of_r²SCAN's_distance": {"ZBL": 0.2, "Kr–C": -1.5, "Molière": 5.8}, "of_the_methods_but_Hartree–Fock": {"spread_in_%_of_r²SCAN's_distance": 0.1, "against_ZBL": "all stop the atoms closer together"}}]}, "momentum_transfer_cross_section": {"about": "The classical scattering integral of 1 − cos θ over the impact area, at that energy in the centre-of-mass frame, by our own quadrature. A calculated curve counts only where it's positive, so the pair's attraction is left out. The nuclear stopping is the energy that the moving atom loses to one at rest, integrated over the impact area, and so is that area times half its loss in a head-on collision. It's for the elements' mean masses, and leaves out electronic stopping.", "values": [{"energy_eV": 100, "area_Å²": {"r²SCAN": 4.43, "LDA": 4.37, "PBE0": 4.42, "ωB97M-V": 4.42, "MP2": 4.4, "CCSD(T)": 4.44, "ZBL": 5.13, "Kr–C": 4.74, "Molière": 5.24}, "formulas'_errors_in_%_of_r²SCAN's_area": {"ZBL": 15.7, "Kr–C": 6.9, "Molière": 18.1}, "nuclear_stopping": {"Nb on Nb": {"energy_in_the_laboratory_eV": 200, "eV_Å²": {"r²SCAN": 443.0, "ZBL": 513.0}}}}, {"energy_eV": 300, "area_Å²": {"r²SCAN": 2.99, "LDA": 2.96, "PBE0": 2.98, "ωB97M-V": 2.98, "MP2": 2.99, "CCSD(T)": 2.99, "ZBL": 3.14, "Kr–C": 2.98, "Molière": 3.41}, "formulas'_errors_in_%_of_r²SCAN's_area": {"ZBL": 5.2, "Kr–C": -0.3, "Molière": 14.2}, "nuclear_stopping": {"Nb on Nb": {"energy_in_the_laboratory_eV": 600, "eV_Å²": {"r²SCAN": 896.0, "ZBL": 943.0}}}}, {"energy_eV": 1000, "area_Å²": {"r²SCAN": 1.71, "LDA": 1.7, "PBE0": 1.71, "ωB97M-V": 1.71, "MP2": 1.71, "CCSD(T)": 1.71, "ZBL": 1.71, "Kr–C": 1.64, "Molière": 1.93}, "formulas'_errors_in_%_of_r²SCAN's_area": {"ZBL": 0.0, "Kr–C": -4.3, "Molière": 13.2}, "nuclear_stopping": {"Nb on Nb": {"energy_in_the_laboratory_eV": 2000, "eV_Å²": {"r²SCAN": 1710.0, "ZBL": 1710.0}}}}, {"energy_eV": 3000, "area_Å²": {"r²SCAN": 0.892, "LDA": 0.889, "PBE0": 0.891, "ωB97M-V": 0.891, "ZBL": 0.898, "Kr–C": 0.865, "Molière": 1.02}, "formulas'_errors_in_%_of_r²SCAN's_area": {"ZBL": 0.7, "Kr–C": -3.0, "Molière": 14.2}, "nuclear_stopping": {"Nb on Nb": {"energy_in_the_laboratory_eV": 6000, "eV_Å²": {"r²SCAN": 2670.0, "ZBL": 2690.0}}}}]}, "electronic_states": {"about": "In r²SCAN. The screening is the energy as a share of the bare nuclei's repulsion. The spin is the excess of electrons with one spin over those with the other, or 2S. Where S² is well over S(S + 1), the determinant mixes several spin states, and its spin needn't be the true ground state's. Other methods' spins are given where their lowest configuration's differs. A dipole is positive if the second atom's end is. The next configuration's energy is over the lowest's, and is given only where one that was run lies within 1 eV. It has to differ in its numbers of σ, π, δ or φ electrons, or of doubly filled orbitals.", "values": [{"distance_Å": 0.3, "screening": 0.126, "electrons": "30 σ, 36 π, 12 δ, 4 φ", "spin": 0, "S²": 0.0, "highest_filled_level_eV": -1.29, "starts_tried": 13}, {"distance_Å": 0.35, "screening": 0.0993, "electrons": "31 σ, 36 π, 12 δ, 3 φ", "spin": 2, "S²": 2.01, "highest_filled_level_eV": -2.98, "starts_tried": 20}, {"distance_Å": 0.4, "screening": 0.0809, "electrons": "32 σ, 37 π, 12 δ, 1 φ", "spin": 2, "S²": 2.0, "highest_filled_level_eV": -1.51, "spin_in_other_methods": {"Hartree–Fock": 0}, "next_configuration_eV": 0.3, "starts_tried": 20}, {"distance_Å": 0.45, "screening": 0.0641, "electrons": "34 σ, 36 π, 12 δ", "spin": 0, "S²": 0.65, "highest_filled_level_eV": -3.12, "next_configuration_eV": 0.34, "starts_tried": 15}, {"distance_Å": 0.5, "screening": 0.051, "electrons": "34 σ, 36 π, 12 δ", "spin": 0, "S²": 0.61, "highest_filled_level_eV": -3.26, "next_configuration_eV": 0.4, "starts_tried": 10}, {"distance_Å": 0.6, "screening": 0.034, "electrons": "34 σ, 36 π, 12 δ", "spin": 0, "S²": 0.0, "highest_filled_level_eV": -3.35, "spin_in_other_methods": {"Hartree–Fock": 2}, "starts_tried": 8}, {"distance_Å": 0.7, "screening": 0.0238, "electrons": "34 σ, 36 π, 12 δ", "spin": 0, "S²": 0.0, "highest_filled_level_eV": -3.72, "starts_tried": 6}, {"distance_Å": 0.8, "screening": 0.0166, "electrons": "34 σ, 36 π, 12 δ", "spin": 0, "S²": 0.0, "highest_filled_level_eV": -3.96, "starts_tried": 6}, {"distance_Å": 0.9, "screening": 0.0113, "electrons": "34 σ, 36 π, 12 δ", "spin": 0, "S²": 0.0, "highest_filled_level_eV": -4.61, "starts_tried": 5}, {"distance_Å": 1.0, "screening": 0.00754, "electrons": "34 σ, 36 π, 12 δ", "spin": 0, "S²": 0.0, "highest_filled_level_eV": -6.12, "starts_tried": 5}, {"distance_Å": 1.1, "screening": 0.00496, "electrons": "34 σ, 36 π, 12 δ", "spin": 0, "S²": 0.0, "highest_filled_level_eV": -5.63, "starts_tried": 5}, {"distance_Å": 1.2, "screening": 0.0032, "electrons": "34 σ, 36 π, 12 δ", "spin": 0, "S²": 0.0, "highest_filled_level_eV": -4.7, "starts_tried": 13}, {"distance_Å": 1.3, "screening": 0.00199, "electrons": "34 σ, 36 π, 12 δ", "spin": 0, "S²": 0.0, "highest_filled_level_eV": -3.8, "starts_tried": 26}, {"distance_Å": 1.4, "screening": 0.00116, "electrons": "34 σ, 36 π, 12 δ", "spin": 0, "S²": 0.0, "highest_filled_level_eV": -3.21, "starts_tried": 26}, {"distance_Å": 1.5, "screening": 0.000592, "electrons": "34 σ, 36 π, 12 δ", "spin": 0, "S²": 0.0, "highest_filled_level_eV": -2.84, "spin_in_other_methods": {"Hartree–Fock": 2}, "next_configuration_eV": 0.81, "starts_tried": 27}, {"distance_Å": 1.6, "screening": 0.000223, "electrons": "34 σ, 36 π, 12 δ", "spin": 0, "S²": 0.0, "highest_filled_level_eV": -2.61, "spin_in_other_methods": {"Hartree–Fock": 2}, "next_configuration_eV": 0.24, "starts_tried": 35}, {"distance_Å": 1.8, "screening": -0.000166, "electrons": "35 σ, 36 π, 11 δ", "spin": 2, "S²": 2.0, "highest_filled_level_eV": -3.57, "spin_in_other_methods": {"Hartree–Fock": 0}, "next_configuration_eV": 0.59, "starts_tried": 30}, {"distance_Å": 2.0, "screening": -0.000284, "electrons": "36 σ, 36 π, 10 δ", "spin": 0, "S²": 1.19, "highest_filled_level_eV": -4.07, "spin_in_other_methods": {"LDA": 2, "PBE0": 2, "ωB97M-V": 2, "CCSD(T)": 2}, "next_configuration_eV": 0.25, "starts_tried": 35}]}, "convergence_with_the_basis": [{"distance_Å": 0.45, "r²SCAN_eV": {"double_zeta": 3463.0, "triple_zeta": 3447.9, "quadruple_zeta": 3443.7}, "triple_over_quadruple_in_%": 0.1}, {"distance_Å": 0.9, "r²SCAN_eV": {"double_zeta": 305.0, "triple_zeta": 304.4, "quadruple_zeta": 302.9}, "triple_over_quadruple_in_%": 0.5}, {"distance_Å": 1.3, "r²SCAN_eV": {"double_zeta": 37.35, "triple_zeta": 37.11, "quadruple_zeta": 36.64}, "triple_over_quadruple_in_%": 1.3}, {"distance_Å": 1.6, "r²SCAN_eV": {"double_zeta": 3.569, "triple_zeta": 3.381, "quadruple_zeta": 3.26}, "triple_over_quadruple_in_%": 3.7}], "against_VASP": {"about": "How close VASP's PAW files can come. These are other runs than those above: r²SCAN without spin and with Fermi smearing of 0.3 eV, for the pair and its atoms, so that both codes treat spin and occupations alike. The values are free energies. VASP had its PBE-made files, a cubic box of 11 Å and the stated cutoff. Its error is against PySCF with all electrons, and includes those of its frozen cores, its overlapping spheres, its cutoff and its box, and that of PySCF's basis. The box's reached 3.5% in tests with Cs, at 3 eV. VASP's error is given as a percentage only where the all-electron repulsion is over 3 eV. A null is a run that didn't converge or finish, as VASP's may not where its spheres overlap far.", "values": [{"distance_Å": 1.0, "all_electrons_eV": 178.7, "VASP_eV": {"Nb_pv at 400 eV": 229.3, "Nb_sv at 400 eV": 178.4, "Nb_sv_GW at 900 eV": 181.5}, "error_in_%": {"Nb_pv at 400 eV": 28.3, "Nb_sv at 400 eV": -0.2, "Nb_sv_GW at 900 eV": 1.6}}, {"distance_Å": 1.1, "all_electrons_eV": 105.3, "VASP_eV": {"Nb_pv at 400 eV": 148.4, "Nb_sv at 400 eV": 116.6, "Nb_sv_GW at 900 eV": 108.2}, "error_in_%": {"Nb_pv at 400 eV": 40.9, "Nb_sv at 400 eV": 10.8, "Nb_sv_GW at 900 eV": 2.7}}, {"distance_Å": 1.2, "all_electrons_eV": 60.74, "VASP_eV": {"Nb_pv at 400 eV": 92.27, "Nb_sv at 400 eV": 66.64, "Nb_sv_GW at 900 eV": 62.38}, "error_in_%": {"Nb_pv at 400 eV": 51.9, "Nb_sv at 400 eV": 9.7, "Nb_sv_GW at 900 eV": 2.7}}, {"distance_Å": 1.3, "all_electrons_eV": 33.21, "VASP_eV": {"Nb_pv at 400 eV": 54.33, "Nb_sv at 400 eV": 34.89, "Nb_sv_GW at 900 eV": 33.9}, "error_in_%": {"Nb_pv at 400 eV": 63.6, "Nb_sv at 400 eV": 5.1, "Nb_sv_GW at 900 eV": 2.1}}, {"distance_Å": 1.4, "all_electrons_eV": 16.07, "VASP_eV": {"Nb_pv at 400 eV": 29.38, "Nb_sv at 400 eV": 15.84, "Nb_sv_GW at 900 eV": 16.24}, "error_in_%": {"Nb_pv at 400 eV": 82.9, "Nb_sv at 400 eV": -1.4, "Nb_sv_GW at 900 eV": 1.1}}, {"distance_Å": 1.5, "all_electrons_eV": 5.484, "VASP_eV": {"Nb_pv at 400 eV": 13.52, "Nb_sv at 400 eV": 4.898, "Nb_sv_GW at 900 eV": 5.428}, "error_in_%": {"Nb_pv at 400 eV": 146.6, "Nb_sv at 400 eV": -10.7, "Nb_sv_GW at 900 eV": -1.0}}, {"distance_Å": 1.6, "all_electrons_eV": -0.875, "VASP_eV": {"Nb_pv at 400 eV": 3.833, "Nb_sv at 400 eV": -1.309, "Nb_sv_GW at 900 eV": -0.989}}, {"distance_Å": 1.8, "all_electrons_eV": -6.426, "VASP_eV": {"Nb_pv at 400 eV": -4.846, "Nb_sv at 400 eV": -6.536, "Nb_sv_GW at 900 eV": -6.494}}, {"distance_Å": 2.0, "all_electrons_eV": -7.609, "VASP_eV": {"Nb_pv at 400 eV": -7.025, "Nb_sv at 400 eV": -7.628, "Nb_sv_GW at 900 eV": -7.644}}, {"distance_Å": 2.2, "all_electrons_eV": -7.244, "VASP_eV": {"Nb_pv at 400 eV": -7.009, "Nb_sv at 400 eV": -7.253, "Nb_sv_GW at 900 eV": -7.265}}]}, "notes_on_the_results": {"doubts": ["At 1.4, 1.5, 1.6, 1.8, 2 Å MP2 is over 1.5 eV and over 10% from CCSD(T), so its second order isn't enough there."]}, "run_times": ["a free atom's levels in PySCF, in r²SCAN and then Hartree–Fock, to choose its frozen core (1 atoms): 13 s on 16 vCPUs (AMD EPYC).", "all-electron runs of a free atom in PySCF: a search of its configurations in r²SCAN, and then LDA, PBE0, ωB97M-V, Hartree–Fock, MP2 and CCSD(T) (1 atoms): 170 s on 16 vCPUs (AMD EPYC).", "all-electron runs of the pair at each distance in PySCF: a search of its configurations in r²SCAN, and then LDA, PBE0, ωB97M-V, Hartree–Fock, MP2 and CCSD(T) (2 atoms): 8,078 s on 32 vCPUs (AMD EPYC).", "a search of the pair's configurations, in all-electron Hartree–Fock in PySCF (2 atoms): 2,766 s on 16 vCPUs (Intel Xeon).", "all-electron runs of a free atom in PySCF, from each high-spin filling of its s and d orbitals: r²SCAN, LDA, PBE0, ωB97M-V, Hartree–Fock, MP2 and CCSD(T) (1 atoms): 182 s on 16 vCPUs (AMD EPYC).", "all-electron r²SCAN single points without spin in PySCF, of the pair and its atoms (2 atoms): 242 s on 16 vCPUs (Intel Xeon)."]}